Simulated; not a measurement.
{"formula": "TlCaTeBr", "space_group": "R3m", "property": "electric field gradients and quadrupole couplings", "method": {"name": "r²SCAN+rVV10", "program": "dft", "known_error": "In our tests on 74 crystals, 83 quadrupole couplings of various elements lay typically 10% from the measured ones, and within 25% four times in five, though small ones can be far off."}, "notes": ["The gradients are for atoms at rest. Vzz is the tensor's principal value of largest size. A coupling is the size of eQVzz/h, for the isotope's tabulated quadrupole moment Q (Stone, IAEA, INDC(NDS)-0833, 2021).", "Spin–orbit coupling is left out, which can move the gradients at and beside Tl and Te. In our tests it moved some heavy elements' by next to nothing, and Bi's in Bi₂Se₃ by over half.", "We haven't compared a gradient at Tl with measurement, so the known error doesn't cover it.", "The remaining notes are on the crystal's structure and ground state.", "Without spin–orbit coupling, the gap in r²SCAN+rVV10 of a halide of Tl or Pb is typically about 10% too narrow.", "With spin–orbit coupling a gap in r²SCAN+rVV10 is usually too narrow, so it needn't be nearer the real one than the gap without."], "structure": {"cell": {"a": 4.41, "c": 24.465}, "sites": [["Tl", "3a", 0, 0, 0], ["Ca", "3a", 0, 0, 0.1792], ["Te", "3a", 0, 0, 0.5858], ["Br", "3a", 0, 0, 0.7817]], "relaxed_in": "r²SCAN+rVV10", "starting_structure": "a calculated one from the Alexandria database"}, "values": {"sites": {"Tl": {"Vzz_1e21_V_per_m2": -5.92, "asymmetry": 0.0}, "Ca": {"Vzz_1e21_V_per_m2": 0.53, "asymmetry": 0.0, "isotope": "43Ca", "quadrupole_coupling_size_MHz": 0.521, "highest_NQR_line_MHz": 0.112}, "Te": {"Vzz_1e21_V_per_m2": 5.09, "asymmetry": 0.0}, "Br": {"Vzz_1e21_V_per_m2": -3.23, "asymmetry": 0.0, "Vzz_axis": "along c", "isotope": "79Br", "quadrupole_coupling_size_MHz": 24.1, "highest_NQR_line_MHz": 12.1}}}, "ground_state": {"method": "r²SCAN+rVV10", "program": "dft", "energy_above_hull_meV_per_atom": 35, "magnetic_order": "none"}, "notes_on_the_results": {"notes": ["By Löwdin's projections, Br's p orbital along the axis of Vzz holds 1.83 electrons, and the two across it 1.82 each on average. These counts move charge from anions to cations, so they compare only between sites with like neighbours, and to about 0.03 electron. In our tests an imbalance of under 0.2 electron followed the gradient poorly."]}, "run_times": {"this_property": ["r²SCAN+rVV10 single point with electric field gradients (4 atoms, 338 k-points): 16 s on 4 vCPUs (Intel Xeon).", "r²SCAN+rVV10 single point (4 atoms, 338 k-points): 20 s on 4 vCPUs (Intel Xeon).", "Together these used 2.4 vCPU-minutes."]}}